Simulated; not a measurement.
{"formula": "Fe2CoIr5", "space_group": "I4/mmm", "property": "plasma frequency and Fermi velocity", "method": {"name": "r²SCAN", "program": "The DFT code and BoltzTraP2 26.3.1", "known_error": "In our tests on 28 metals, its plasma frequencies missed the measured ones by 13% in the median and were mostly too high, most of all in the magnets Fe and FeSn, at 1.7 and 2.6 times the measured."}, "notes": ["BoltzTraP2 interpolated the bands from 1521 irreducible k-points. The sums over the Fermi surface are at 300 K, without spin–orbit coupling. The plasma frequency is Drude's, unscreened. All electrons are taken to have one mean free path λ, which isn't calculated. Correlations that make electrons heavier are left out.", "These are the figures of the magnetic order that is given, and can change much with that order.", "The remaining notes are on the crystal's structure and ground state.", "r²SCAN puts the magnetic metals Cr, Fe and Co too low in energy beside many of their compounds, so one that has been made can seem unstable, most of all where that element is among its competing phases.", "r²SCAN can give a metal moments that are too large, or that the real one lacks, and can choose the wrong order."], "structure": {"cell": {"a": 5.385, "c": 7.411}, "sites": [["Fe", "4c", 0, 0.5, 0], ["Co", "2a", 0, 0, 0], ["Ir", "2b", 0, 0, 0.5], ["Ir", "8f", 0.25, 0.25, 0.25]], "relaxed_in": "r²SCAN", "starting_structure": "a calculated one from the Alexandria database"}, "values": {"plasma_frequency_eV": 4.06, "rms_fermi_velocity_1e5_m_per_s": 3.0, "resistivity_times_mean_free_path_1e-16_ohm_m2": 10.1, "lowest_plasma_frequency_eV": 3.44, "highest_plasma_frequency_eV": 4.34, "resistivity_times_mean_free_path_along_best_axis_1e-16_ohm_m2": 9.31, "resistivity_times_mean_free_path_along_worst_axis_1e-16_ohm_m2": 12.2}, "ground_state": {"method": "r²SCAN", "program": "dft", "energy_above_hull_meV_per_atom": 51, "magnetic_order": "antiferromagnetic"}, "notes_on_the_results": {"notes": ["The plasma frequency is 4.34 eV in the ab plane and 3.44 along c, with a root mean square of 4.06. On their own k-mesh, these sums have 0.94 states per eV and atom at the Fermi level.", "The resistivity times λ is 9.31 × 10⁻¹⁶ Ω m² in the ab plane and 12.2 along c, with a harmonic mean of 10.1."]}, "run_times": {"this_property": ["r²SCAN single point with band energies, 14 runs (16 atoms, 400 k-points, spin-polarised): from 25 s (bands at 48 k-points) to 86 s (bands at 320 k-points) on 16 vCPUs (AMD EPYC), summing to 14 min.", "BoltzTraP2, band interpolation and Boltzmann transport, 5 runs (16 atoms, 26 bands): from 5 s (48 irreducible k-points) to 32 s (1,521 irreducible k-points) on 4 vCPUs (AMD EPYC), summing to 66 s.", "Together these used 3.7 vCPU-hours."]}}